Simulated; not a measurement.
{"formula": "Ca5Au2In", "space_group": "I4/mcm", "property": "relaxed structure and formation energy", "method": {"name": "r²SCAN", "program": "dft", "known_error": "On alloys and other crystals with few anions or none in our tests, it missed measured formation enthalpies by 0.05 eV per atom and volumes by 1.5% on average. Its competing phases and elements may have used any of our builds. Put on one zero, their energies agreed within 0.13 meV per atom in nine of ten, but about one magnetic run in fifty ended in another state."}, "notes": ["A learned potential took the relaxation's first steps, and DFT finished it. No distortion of lower symmetry was looked for, except any that an order of spins or orbitals brings, so the crystal may be unstable against one.", "The values with spin–orbit coupling rest on a further run, with no atom moved. All the others leave it out.", "The hull is built from a list of measured and predicted phases of these elements, in the same method. Most of those were relaxed by a learned potential and then loosely by DFT, which in a few left the potential's cell as it was.", "In our tests the cohesive energies of 22 transition metals missed by 0.4 eV per atom on average, and a compound carries its elements' errors in proportion.", "The states at the Fermi level are averaged over about 0.1 eV.", "A label such as Ca1 counts that element's sites, in the structure's order.", "The formation energy is relative to fcc Ca, fcc Au and tetragonal In.", "Our list of phases has no other structure of this formula, so none was compared."], "structure": {"cell": {"a": 8.028, "c": 14.575}, "sites": [["Ca", "4c", 0, 0, 0], ["Ca", "16l", 0.1687, 0.6687, 0.14], ["Au", "8h", 0.3719, 0.8719, 0], ["In", "4a", 0, 0, 0.25]], "relaxed_in": "r²SCAN", "before_relaxation": {"source": "a calculated one from the Alexandria database", "space_group": "I4/mcm", "cell": {"a": 8.082, "c": 14.544}, "sites": [["Ca", "4c", 0, 0, 0], ["Ca", "16l", 0.1669, 0.6669, 0.1407], ["Au", "8h", 0.3697, 0.8697, 0], ["In", "4a", 0, 0, 0.25]]}}, "values": {"formation_energy_eV_per_atom": -0.666, "energy_above_hull_meV_per_atom": 0, "cohesive_energy_eV_per_atom": 3.12, "band_gap_eV": 0.0, "states_at_fermi_level_per_eV_per_atom": 0.54, "unenhanced_sommerfeld_coefficient_mJ_per_K2_per_mol_of_atoms": 1.27, "density_g_per_cm3": 5.01, "volume_Å3_per_atom": 29.35, "magnetic_order": "none", "formation_energy_with_spin_orbit_eV_per_atom": -0.676, "band_gap_with_spin_orbit_eV": 0.0, "states_at_fermi_level_with_spin_orbit_per_eV_per_atom": 0.54, "dimensions_of_bonding": 3, "is_polar": false, "nearest_neighbours_Å": {"Au–Au": 2.91, "Ca–Au": 3.08, "Ca–In": 3.39}, "neighbours": {"Ca1": "4 Au at 3.16 Å, 8 Ca at 3.62 Å and 2 In at 3.64 Å", "Ca2": "3 Au (1 at 3.08 and 2 at 3.15 Å), 2 In at 3.39 Å and 4 Ca (2 at 3.62, 1 at 3.70 and 1 at 3.83 Å)", "Au": "1 Au at 2.91 Å and 8 Ca (2 at 3.08, 4 at 3.15 and 2 at 3.16 Å)", "In": "10 Ca (8 at 3.39 and 2 at 3.64 Å)"}, "lowest_mixture_of_other_formulas": [{"formula": "Ca3Au2", "space_group": "R-3", "share_of_atoms": 0.625, "formation_energy_eV_per_atom": -0.747, "structure_is_by_analogy": true}, {"formula": "Ca2In", "space_group": "Pnma", "share_of_atoms": 0.375, "formation_energy_eV_per_atom": -0.468, "structure_is_from": "the Materials Project"}], "energy_above_that_mixture_meV_per_atom": -24}, "notes_on_the_results": {"notes": ["The relaxed crystal is itself among the listed phases, one from Alexandria.", "No moments survive from a start with parallel spins."]}, "run_times": {"relaxation_and_ground_state": ["The learned potential PET-MAD, first guess at the structure, which DFT may not use (16 atoms): 15 s on 4 vCPUs (AMD EPYC).", "r²SCAN single point, 4 runs (16 atoms): from 13 s (75 k-points, light settings) to 34 s (75 k-points, spin-polarised, light settings) on 4 vCPUs (AMD EPYC), summing to 1.9 min.", "r²SCAN relaxation (16 atoms, 5×5×5 k-mesh, 5 steps): 13 s on 16 vCPUs (AMD EPYC).", "r²SCAN single point with band energies (16 atoms, 5×5×5 k-mesh, bands at 61 k-points): 22 s on 16 vCPUs (AMD EPYC).", "r²SCAN single point with density of states (16 atoms, 75 k-points, 600-point k-mesh for the density of states): 16 s on 16 vCPUs (AMD EPYC).", "r²SCAN+SOC single point with density of states (16 atoms, 75 k-points, 600-point k-mesh for the density of states): 56 s on 16 vCPUs (AMD EPYC).", "Together these used 37 vCPU-minutes."]}}